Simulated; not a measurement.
{"formula": "YbNi3", "space_group": "R-3m", "property": "magnetic moments under pressure", "method": {"name": "r²SCAN, from cells of slightly less and more volume with the shape and atoms relaxed, at 0 K", "program": "dft", "known_error": "In our tests of r²SCAN on three strongly magnetic metals, the net moment's fall with pressure was within 12% of the measured one in two of them, but three times too small in YFe₂, and in 29 crystals whose d ln m/d ln V was 1 or more, another meta-GGA found no magnetic order in half, and typically differed by a factor of two in the rest."}, "notes": ["The values leave out spin–orbit coupling.", "The remaining notes are on the crystal's structure and ground state.", "r²SCAN binds trivalent Yb too weakly, by about 0.6 eV for each Yb atom beyond its usual error, and divalent YbCl₂ by 0.4, in our tests against measurement. It also puts Yb's filled 4f levels too high, which narrows the gap of a compound of divalent Yb or closes it.", "r²SCAN can give a metal moments that are too large, or that the real one lacks, and can choose the wrong order."], "caution": "Some of these results are doubtful; see the notes after them.", "values": {"log_moment_slope_with_log_volume": null, "hydrostatic_bulk_modulus_GPa": null}, "structure": {"cell": {"a": 4.902, "c": 23.964}, "sites": [["Yb", "3a", 0, 0, 0], ["Yb", "6c", 0, 0, 0.1402], ["Ni", "3b", 0, 0, 0.5], ["Ni", "6c", 0, 0, 0.3329], ["Ni", "18h", 0.1667, 0.8333, 0.4145]], "relaxed_in": "r²SCAN", "starting_structure": "a calculated one from the Materials Project"}, "ground_state": {"method": "r²SCAN", "program": "dft", "energy_above_hull_meV_per_atom": 0, "magnetic_order": "ferromagnetic", "kind_of_order_is_decided_in_this_method": false}, "notes_on_the_results": {"notes": ["Under pressure the energy jumps in a strained cell, as it does where the electrons end in another state, so the numbers that follow may be far off, and don't count as results. With 2% less and more volume (steps of 0.02 in ln V), and the shape and atoms relaxed, in the same magnetic order, the pressure changes by +2.82 and −2.62 GPa, which is a bulk modulus of 136 GPa. Each 1% of volume changes a by 0.34% and c by 0.33%. The integral of the spin density's size, which is 0.48 μB per atom, changes by −3.83% when squeezed and by +0.92% when stretched. Those make no single slope, as where the spin state changes. The squeezed side alone gives a d ln m/d ln V of 1.92 and the stretched side 0.46, and neither counts as a result.", "Its elastic constants didn't settle whether the structure is mechanically stable, and these results are for it with its symmetry kept.", "The remaining notes are on the crystal's structure and ground state.", "The magnetic order is undecided, since the lowest states are too close to rank with confidence.", "Spin–orbit coupling takes the ground state's density of states at the Fermi level from 1.64 to 2.25 per eV per atom. So large a change may come from a sharp peak, and is then unreliable."]}, "run_times": {"this_property": ["r²SCAN relaxation in a fixed cell, 7 runs (12 atoms, 500 k-points, spin-polarised): from 6.7 min (3 steps) to 15 min (5 steps) on 16 vCPUs, summing to 66 min."]}}